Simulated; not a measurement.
{"formula": "Ag7NbS6", "space_group": "Pc", "property": "band gap under pressure", "method": {"name": "r²SCAN, from cells of slightly less and more volume with the shape and atoms relaxed, at 0 K", "program": "dft", "known_error": "In our tests of r²SCAN on nine mostly stiff crystals without moments, the gap's dE/d ln V was on average 1.0 eV from the measured one and its dE/dP 7 meV per GPa, though a soft crystal's error per GPa can be many times that."}, "notes": ["The remaining notes are on the crystal's structure and ground state.", "r²SCAN puts Cu's and Ag's filled d levels too high, so such a compound's gap is typically 0.6 to 1.1 eV too narrow, and can close."], "caution": "The crystal's structure or ground state is in some doubt; see the notes after the results.", "structure": {"cell": {"a": 7.598, "b": 7.315, "c": 13.208, "beta": 125.82}, "sites": [["Ag", "2a", 0, 0.0079, 0], ["Ag", "2a", 0.1468, 0.417, 0.7854], ["Ag", "2a", 0.3162, 0.4511, 0.6336], ["Ag", "2a", 0.4024, 0.16, 0.2181], ["Ag", "2a", 0.416, 0.0613, 0.9904], ["Ag", "2a", 0.6742, 0.1464, 0.7293], ["Ag", "2a", 0.7911, 0.3722, 0.9389], ["Nb", "2a", 0.6815, 0.2569, 0.5015], ["S", "2a", 0.1736, 0.2915, -0.0099], ["S", "2a", 0.3077, 0.2479, 0.3751], ["S", "2a", 0.4223, 0.2085, 0.782], ["S", "2a", 0.808, 0.2722, 0.3776], ["S", "2a", 0.765, 0.4846, 0.118], ["S", "2a", 0.8312, 0.0017, 0.6318]], "relaxed_in": "r²SCAN", "starting_structure": "a calculated one from the Materials Project"}, "values": {"gap_slope_with_pressure_meV_per_GPa": null, "gap_slope_with_log_volume_eV": null, "least_direct_gap_slope_with_log_volume_eV": null, "hydrostatic_bulk_modulus_GPa": null}, "ground_state": {"method": "r²SCAN", "program": "dft", "energy_above_hull_meV_per_atom": 29, "band_gap_eV": 1.18, "magnetic_order": "none"}, "notes_on_the_results": {"notes": ["Under pressure the structure rearranges, with atoms moving by up to 0.20 Å, so the numbers that follow may be far off, and don't count as results. With 2% less and more volume (steps of 0.02 in ln V), and the shape and atoms relaxed, the pressure changes by +0.49 and −0.56 GPa, which is a bulk modulus of 26.4 GPa. Each 1% of volume changes a by 0.34%, b by 0.20% and c by 0.33%, and the angles too. The r²SCAN gap changes by −45 meV when squeezed and by +2 meV when stretched. Those make no single slope, as the top of the valence bands moves to another k-point when stretched. The squeezed side alone gives a dE/d ln V of 2.25 eV and the stretched side 0.12, and neither counts as a result. The least direct gap changes by −45 meV when squeezed and by +40 meV when stretched, so its dE/d ln V is 2.13 eV and its dE/dP is −80.6 meV per GPa.", "The remaining notes are on the crystal's structure and ground state.", "The crystal's relaxation moved far from the starting structure."]}, "run_times": {"this_property": ["r²SCAN relaxation in a fixed cell, 9 runs (28 atoms, 72 k-points): from 48 s (3 steps) to 3.1 min (8 steps) on 16 vCPUs, summing to 15 min.", "r²SCAN single point with band energies, 3 runs (28 atoms, 18 k-points): from 22 s (bands at 38 k-points) to 28 s (bands at 39 k-points) on 16 vCPUs (AMD EPYC), summing to 75 s.", "Together these used 4.4 vCPU-hours."]}}